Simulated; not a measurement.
{"formula": "Ba2TiS4", "space_group": "P2_1/m", "property": "point defect", "of": {"defect": "F on S's site", "site": ["S", "4f", -0.0097, 0.0059, 0.7241]}, "method": {"name": "r²SCAN+rVV10 supercell at one k-point, searched from several starting structures in PBEsol, corrected for its size, and set against HSE06's band edges", "program": "VASP 6.6.1, with our DFT code for the band edges and the permittivity, and pydefect 0.10.1 for the correction"}, "notes": ["The remaining notes are on the crystal's structure and ground state.", "The gap in r²SCAN+rVV10 is typically 20 to 30% too narrow, by our tests."], "caution": "Some of these results are doubtful; see the notes after them.", "values": {"host_band_gap_eV": 3.3, "stable_charges": [1, 0], "further_charges_may_be_stable": true, "transition_levels": [{"charges": "+1/0", "above_valence_band_eV": 2.25, "below_conduction_band_eV": 1.05, "kind": "electron localised at the defect"}], "formation_energy_with_fermi_level_at_valence_band_top_eV": {"+1": -0.76, "0": 1.49}, "formation_energy_with_fermi_level_in_mid_gap_eV": 0.89, "growth_for_these_energies": {"favours_the_defect": "most", "chemical_potentials_from_elements_at_0_K_eV": {"F": -4.11, "S": -0.58}, "in_equilibrium_with": ["solid Ba₃TiS₅ from the Materials Project", "solid Ba₆Ti₅S₁₅F (structure by analogy)"]}, "unpaired_electrons": {"+1": 0, "0": 1}, "capture_of_a_carrier": {"charge_before": 0, "captures": "hole", "zero_phonon_line_eV": 2.25, "relaxation_energy_eV": 0.63, "mean_phonon_energy_meV": 36, "huang_rhys_factor": 17.5, "classical_barrier_to_nonradiative_capture_eV": 1.04, "emission_peak_if_radiative_eV": 1.62, "emission_width_at_300_K_eV": 0.46}}, "structure": {"cell": {"a": 6.809, "b": 6.763, "c": 8.972, "beta": 109.54}, "sites": [["Ba", "2e", 0.2054, 0.25, 0.0388], ["Ba", "2e", 0.299, 0.25, 0.5794], ["Ti", "2e", 0.791, 0.25, 0.2116], ["S", "2e", 0.5777, 0.25, 0.3582], ["S", "2e", 0.63, 0.25, 0.9462], ["S", "4f", -0.0097, 0.0059, 0.7241]], "relaxed_in": "r²SCAN+rVV10", "starting_structure": "a calculated one from the Alexandria database"}, "ground_state": {"method": "r²SCAN+rVV10", "program": "our DFT code", "energy_above_hull_meV_per_atom": 0, "magnetic_order": "none"}, "notes_on_the_results": {"notes": ["Charges from +1 to −1 were calculated, in a supercell of 56 atoms whose images lie 11.5 Å apart. There, at one mean-value k-point, away from Γ, VASP relaxed eleven defect structures with PBEsol, and then, with r²SCAN+rVV10, the best at each charge that the defect held. A relaxation stops, often at its first step in the second functional, once it is predicted to gain under 4 meV more in the first or 8 meV in the second, and that gain is counted. One that runs out of steps may have up to 50 meV left. The size correction (after Kumagai and Oba) uses a static permittivity of 9.8 to 15.8 by axis. Of three sites it is on the one that is lowest at a charge of +1, by 0.08 and 0.10 eV in PBEsol. Its other charges were started only there, and on another site its levels may differ.", "Aligned by the mean electrostatic potential, HSE06's valence-band top lies 0.35 eV below r²SCAN+rVV10's, and its conduction-band bottom 0.33 eV above r²SCAN+rVV10's, whose gap is 2.62 eV with the supercell's settings. Unless it is said below, a deep level stays put while those edges move, so its depth changes by that edge's shift.", "At the level (+1/0) the electron is localised on a single Ti (one with 1 F and 3 S neighbours). Its energy is taken from the orbital that it fills, in the distorted cell with that orbital empty, since r²SCAN would spread it out, and moves with the conduction-band bottom from r²SCAN to HSE06. It isn't known whether the defect can turn negative, since no starting structure put a second electron into the first one's distortion.", "At a charge of +1, it has 1 Ti at 1.87 Å and 1 Ba at 2.85 Å, where S had 1 Ti at 2.23 Å and 1 Ba at 3.17 Å, and lies 0.7 Å off the site. At a charge of 0 the defect has the localised electron. 84% of its orbital is on one Ti. The Ti's bond to F, of 1.87 Å, lengthens by 0.06 Å, and its 3 bonds to S, of 2.22 Å, lengthen by 0.07 Å.", "At a charge of 0 the defect can capture a hole from the valence-band top, which frees 2.25 eV. The atoms then move, by 3.4 amu^½ Å in mass-weighted distance, and give 0.63 eV to phonons, so the emission peaks at 1.62 eV. Of that relaxation, 0.21 eV is the correction for the cell's size, mostly for the ions' polarisation beyond it. The motion and its forces are only those within the cell. By the forces that set off that motion, the phonons' mean energy is 36 meV, and so the Huang–Rhys factor is 18. That makes the band 0.36 eV wide at half its height in the cold, and 0.46 eV at 300 K. The two states' parabolas cross 1.0 eV up, which is the classical barrier to capture without light. Any error in HSE06's gap passes into these energies. Stiff modes rule the phonons' mean energy, so the Huang–Rhys factor is a lower bound. The hole is taken from its band's edge, though by this method it first traps itself in this crystal, by perhaps 0.19 eV, which would lower the zero-phonon line by as much. In our tests in GaN, this method's emission peaks were 0.15 to 0.9 eV too low.", "At a charge of −1 the extra electrons spread widely from each of the search's usual starting structures that settled in PBEsol, whose conduction band lies too low. So three distorted starting structures were relaxed again at a k-point where that band lies 0.10 eV higher. None gave a settled structure with those electrons localised in the gap. A DX centre isn't ruled out.", "By this method an electron also traps itself in the perfect crystal, by 0.19 eV, so no more than the rest of its depth binds it to the defect.", "F₂ is taken as no richer than at 1000 K and 1 bar, and all else is at 0 K. With the Fermi level less than 0.76 eV above the valence-band top its energy is below zero, so it would form until it had pushed the Fermi level back.", "Only the nearest neighbours are listed, so longer bonds may be left out. HSE06 often makes so wide a gap too narrow, by a few tenths of an eV or, in the widest, by over 2 eV, so levels may lie further from one edge or both than is given, and one just inside the true gap may be missed. The edges' error also passes into the formation energies of charged states, and of those with a shallow or localised carrier.", "Another form of this crystal is 3 meV per atom lower, so this one may be unstable to a distortion that this supercell can't hold."], "on_the_method": {"known_error": "Twenty donors' levels were 0.15 eV from measured ones on average, but the seven deeper than 0.1 eV were 0.4 off and the worst 1.4; formation energies were 0.5 eV off for Schottky and Frenkel pairs, nearly all in halides, and a like calculation of neutral oxygen vacancies was 0.8 eV off."}}, "run_times": {"this_property": ["Our DFT code, r²SCAN single point, 2 runs (14 atoms): 12 s (24 k-points) and 25 s (96 k-points) on 4 vCPUs (AMD EPYC).", "Our DFT code, r²SCAN single point with band energies, 3 runs (14 atoms, 24 k-points): from 9 s (bands at 50 k-points) to 17 s (bands at 86 k-points) on 16 vCPUs (AMD EPYC), summing to 36 s.", "Our DFT code, r²SCAN single point with band energies (14 atoms, 24 k-points, bands at 10 k-points): 15 s on 4 vCPUs (AMD EPYC).", "Our DFT code, HSE06 single point with band energies (14 atoms, 24 k-points, bands at 3 k-points): 2.7 min on 16 vCPUs (AMD EPYC).", "Our DFT code, r²SCAN single point with band energies (14 atoms, 72 k-points, bands at 4 k-points): 21 s on 4 vCPUs (Intel Xeon).", "Our DFT code, r²SCAN DFPT Γ-point phonons, permittivity and Born charges with their ground state (14 atoms, 40 k-points, further k-points of its own for the field's response): 42 s on 16 vCPUs (AMD EPYC).", "pydefect, finite-size charge corrections, 15 runs: 2 to 4 s each on 4 vCPUs (Intel Xeon), summing to 36 s.", "Its runs, timed or not, include those on the perfect crystal, and any on an element, but not those behind its hull of competing phases."]}}